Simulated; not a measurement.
{"formula": "CaNi5", "space_group": "Imma", "property": "relaxed structure and formation energy", "method": {"name": "r²SCAN", "program": "dft", "known_error": "On magnetic metals in our tests, it missed measured formation enthalpies by 0.08 eV per atom and volumes by 2% on average. Its competing phases and elements may have used any of our builds. Put on one zero, their energies agreed within 0.13 meV per atom in nine of ten, but about one magnetic run in fifty ended in another state."}, "notes": ["A learned potential took the relaxation's first steps, and DFT finished it. No distortion of lower symmetry was looked for, except any that an order of spins or orbitals brings, so the crystal may be unstable against one.", "The hull is built from a list of measured and predicted phases of these elements, in the same method. Most of those were relaxed by a learned potential and then loosely by DFT, which in a few left the potential's cell as it was.", "In our tests the cohesive energies of 22 transition metals missed by 0.4 eV per atom on average, and a compound carries its elements' errors in proportion.", "The states at the Fermi level are averaged over about 0.1 eV.", "A label such as Ni1 counts that element's sites, in the structure's order.", "The formation energy is relative to fcc Ca and ferromagnetic fcc Ni.", "r²SCAN can give a metal moments that are too large, or that the real one lacks, and can choose the wrong order."], "values": {"formation_energy_eV_per_atom": -0.077, "energy_above_hull_meV_per_atom": 1, "cohesive_energy_eV_per_atom": 4.3, "band_gap_eV": 0.0, "states_at_fermi_level_per_eV_per_atom": 0.87, "unenhanced_sommerfeld_coefficient_mJ_per_K2_per_mol_of_atoms": 2.06, "density_g_per_cm3": 6.9, "volume_Å3_per_atom": 13.39, "magnetic_order": "ferromagnetic", "kind_of_order_is_decided_in_this_method": true, "net_moment_μB_per_formula_unit": 2.58, "dimensions_of_bonding": 3, "is_polar": false, "nearest_neighbours_Å": {"Ni–Ni": 2.4, "Ca–Ni": 2.82}, "neighbours": {"Ca": "18 Ni (6 at 2.82, 6 at 3.11 and 6 at 3.13 Å)", "Ni1": "8 Ni (4 at 2.40 and 4 at 2.44 Å) and 4 Ca (2 at 3.11 and 2 at 3.13 Å) [icosahedron]", "Ni2": "8 Ni (4 at 2.40 and 4 at 2.44 Å) and 4 Ca (2 at 3.11 and 2 at 3.13 Å) [icosahedron]", "Ni3": "9 Ni (6 at 2.40 and 3 at 2.79 to 2.85 Å) and 3 Ca at 2.82 Å"}, "shortest_distances_of_other_pairs_Å": {"Ca–Ca": 3.89}, "lowest_mixture_of_other_formulas": [{"formula": "Ca2Ni7", "space_group": "R-3m", "share_of_atoms": 0.75, "formation_energy_eV_per_atom": -0.105, "structure_is_from": "the Materials Project"}, {"formula": "Ni", "share_of_atoms": 0.25}], "energy_above_that_mixture_meV_per_atom": 1}, "measured": ["Measured on CaNi5 (CaCu5 type, P6/mmm): density 6.61 g/cm³ (calculated from lattice parameters).", "Measured on CaNi5 (P6/mmm): density 6.5 g/cm³."], "structure": {"cell": {"a": 7.777, "b": 8.459, "c": 4.884}, "sites": [["Ca", "4e", 0, 0.25, 0.748], ["Ni", "4c", 0.25, 0.25, 0.25], ["Ni", "8f", 0.251, 0, 0], ["Ni", "8h", 0, 0.0833, 0.2469]], "relaxed_in": "r²SCAN", "before_relaxation": {"source": "a calculated one from the Materials Project", "space_group": "Imma", "cell": {"a": 7.824, "b": 8.5, "c": 4.956}, "sites": [["Ca", "4e", 0, 0.25, 0.7302], ["Ni", "4c", 0.25, 0.25, 0.25], ["Ni", "8f", 0.2597, 0, 0], ["Ni", "8h", 0, 0.0831, 0.2206]]}}, "notes_on_the_results": {"notes": ["The crystal's structure is within 0.1 Å of space group P6/mmm."]}, "run_times": {"relaxation_and_ground_state": ["The learned potential PET-OMat, first guess at the structure, which DFT may not use (12 atoms): 12 s on 4 vCPUs (AMD EPYC).", "r²SCAN single point, 2 runs (12 atoms): 15 s (72 k-points, spin-polarised) and 16 s (288 k-points, light settings) on 4 vCPUs (Intel Xeon).", "r²SCAN single point, 12 runs (spin-polarised, light settings): from 8 s (12 atoms, 288 k-points) to 67 s (24 atoms, 144 k-points) on 16 vCPUs, summing to 5.9 min.", "r²SCAN relaxation, 9 runs: from 13 s (12 atoms, 256 k-points, 5 steps) to 76 s (24 atoms, 280 k-points, spin-polarised, 4 steps) on 16 vCPUs (AMD EPYC), summing to 5.8 min.", "r²SCAN single point, 5 runs (12 atoms, 288 k-points, spin-polarised, light settings): 2.0 to 5.9 min each on 16 vCPUs (AMD EPYC), summing to 18 min.", "r²SCAN single point (12 atoms, 288 k-points, spin-polarised, light settings): 4.1 min on 32 vCPUs (Intel Xeon).", "r²SCAN single point with band energies (12 atoms, 576 k-points, bands at 224 k-points, spin-polarised): 40 s on 16 vCPUs (AMD EPYC).", "Together these used 10 vCPU-hours."]}}